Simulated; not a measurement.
{"formula": "Cs2CdSn3Se8", "space_group": "P2_12_12_1", "property": "the band gap as a Kohn–Sham gap plus an explicit derivative discontinuity", "method": {"name": "the GLLB-SC potential, starting from the crystal as relaxed in r²SCAN+rVV10", "program": "GPAW 26.7.0", "run_in": "GLLB-SC", "in_general": "Kuisma and colleagues' potential (2010) models exact exchange, and jumps when an electron is added. It runs self-consistently on the ground state's structure, in any antiferromagnetic order, without spin–orbit coupling. Against measured gaps (Tran and Blaha's list, 2017), at measured cells, ours err by 0.35 eV without bias for 29 common s–p semiconductors. They average 0.8 eV too high for 19 wide-gap insulators, and 0.9 too low for four copper(I) compounds. GPAW gives the levels and the discontinuity, and our own scripts find the band edges. Any check in JDFTx uses pseudopotentials from an atomic solver of our own, since it can't read GPAW's files."}, "structure": {"cell": {"a": 7.962, "b": 12.67, "c": 18.559}, "sites": [["Cs", "4a", 0.2442, 0.1844, 0.1565], ["Cs", "4a", 0.249, 0.8787, 0.0499], ["Cd", "4a", 0.0169, 0.9978, 0.3461], ["Sn", "4a", 0.0077, 0.479, 0.6535], ["Sn", "4a", 0.2341, 0.4258, 0.9847], ["Sn", "4a", 0.2393, 0.4433, 0.3231], ["Se", "4a", 0.0088, 0.1163, 0.9499], ["Se", "4a", 0.0151, 0.107, 0.7376], ["Se", "4a", 0.0253, 0.8751, 0.2298], ["Se", "4a", 0.0337, 0.8682, 0.4587], ["Se", "4a", 0.2358, 0.6323, 0.1588], ["Se", "4a", 0.2352, 0.6239, 0.9542], ["Se", "4a", 0.2411, 0.8596, 0.8506], ["Se", "4a", 0.2411, 0.6418, 0.3546]], "relaxed_in": "r²SCAN+rVV10", "starting_structure": "a measured one from the Crystallography Open Database"}, "values": {"band_gap_in_GLLB-SC_in_eV": 2.35, "excess_of_the_least_direct_gap_over_the_band_gap_in_GLLB-SC_in_eV": 0}, "notes_on_the_results": {"notes": ["Band gap in GLLB-SC, by GPAW, on the structure that r²SCAN+rVV10 gave: 2.35 eV, direct, at Γ.", "The Kohn–Sham levels lie 1.62 eV apart, and the derivative discontinuity raises the empty ones by 0.73 eV.", "Band gap in r²SCAN+rVV10 itself, by our DFT code in the ground state: 1.53 eV, direct, at Γ."]}, "run_times": {"this_calculation": ["GPAW, GLLB-SC ground state and band-edge search (56 atoms, 6 k-points): 3.4 h on 32 vCPUs (AMD EPYC)."]}}